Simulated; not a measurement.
{"formula": "Tl2Mn2InSe6", "space_group": "C2/m", "property": "orbital make-up of the electronic states", "method": {"name": "r²SCAN+rVV10, with Löwdin's projections of the states", "program": "our DFT code", "known_error": "In our tests on 61 crystals, our DFT code and VASP agreed within 0.05 eV on a centre and 1 point on a share nine times in ten, but another choice of orbitals often changes a share by 10 to 60% of itself, and typically moves a centre by 0.1 eV, or by 0.3 for an early metal's d and 0.7 for a metal's p."}, "notes": ["Our DFT code projects the states on free atoms' orbitals, made orthogonal by Löwdin's method, and our own script averages over energy, so counts and shares are approximate.", "A shell's centre is the mean energy of the middle 80% of its filled states, over all its element's atoms, and its marks are the means around their 10% and 90% points. Its count includes its share of the bonds, so a formally empty shell has one too.", "Energies are from the Fermi level, and states are counted down to −12 eV, or −17 for Tl 6s, Tl 6p, In 5s, In 5p and Se 4p. A shell may have gaps between its marks, so its centre is a mean and needn't be a level. Weight in a distant band can pull a mark far out, and the centre too.", "Densities of states are of both spins, and are converged to about 5%, except beside narrow peaks and in dips. Those at the Fermi level are averaged over about 0.1 eV, so beside a steep edge they take in its tail.", "The rest of the states lies in shells that aren't named, such as most elements' outer s, or in no orbital, as between the atoms. Most metals' empty p shells aren't projected on, so their neighbours' counts and shares take in part of that weight.", "These states are calculated without spin–orbit coupling, which would split In 5p, Se 4p and Tl 6p.", "The remaining notes are on the crystal's structure and ground state.", "Without a U, r²SCAN+rVV10 can turn an insulating sulfide or selenide with moments into a metal, as r²SCAN did GaV₄S₈ in our tests, though most such metals had no gap in HSE06 either.", "r²SCAN+rVV10 can give a metal moments that are too large, or that the real one lacks, and can choose the wrong order."], "values": {"filled_shells": {"Tl 6s": {"electrons_per_atom": 1.8, "centre_eV": -5.02, "lower_mark_eV": -6.8, "upper_mark_eV": -1.3}, "Tl 6p": {"electrons_per_atom": 1.1, "centre_eV": null, "lower_mark_eV": null, "upper_mark_eV": -1.0}, "Mn 3d": {"electrons_per_atom": 5.3, "centre_eV": -3.55, "lower_mark_eV": -4.6, "upper_mark_eV": -1.9}, "In 5s": {"electrons_per_atom": 1.0, "centre_eV": -6.4, "lower_mark_eV": -12.9, "upper_mark_eV": -3.6}, "In 5p": {"electrons_per_atom": 1.6, "centre_eV": null, "lower_mark_eV": null, "upper_mark_eV": -2.0}, "Se 4p": {"electrons_per_atom": 4.6, "centre_eV": -2.92, "lower_mark_eV": -5.4, "upper_mark_eV": -1.0}}, "states_at_the_fermi_level_per_eV_per_atom": 0.32, "mean_states_per_eV_per_atom_in_ranges_from_the_fermi_level": {"−1.5 to 0 eV": 0.44, "−0.3 to 0 eV": 0.25, "0 to 0.3 eV": 0.35, "0 to 1.5 eV": 0.27}, "shares_at_the_fermi_level_percent": {"Se 4p": 60, "Mn 3d": 22, "Tl 6p": 8, "Tl 6s": 4, "In 5p": 1, "In 5s": 1, "the rest": 5}, "states_at_the_fermi_level_per_eV_per_atom_of_its_element": {"Tl 6s": 0.067, "Tl 6p": 0.13, "Mn 3d": 0.39, "In 5s": 0.022, "In 5p": 0.036, "Se 4p": 0.36}}, "structure": {"cell": {"a": 6.561, "b": 11.378, "c": 7.723, "beta": 104.86}, "sites": [["Tl", "4g", 0, 0.1544, 0], ["Mn", "4h", 0, 0.331, 0.5], ["In", "2c", 0, 0, 0.5], ["Se", "4i", 0.3035, 0, 0.3112], ["Se", "8j", 0.2356, 0.1773, 0.6956]], "relaxed_in": "r²SCAN+rVV10", "starting_structure": "a calculated one from the Alexandria database"}, "ground_state": {"method": "r²SCAN+rVV10", "program": "our DFT code", "energy_above_hull_meV_per_atom": 45, "magnetic_order": "ferromagnetic"}, "notes_on_the_results": {"notes": ["Part of Tl 6p lies far down, among the s bands, which pull its lower mark down to −13.3 eV, and can pull its centre too, which comes out at −5.15 eV, so neither is given as a value.", "Part of In 5p lies far down, among the s bands, which pull its lower mark down to −13.5 eV, and can pull its centre too, which comes out at −6.60 eV, so neither is given as a value.", "Within 1.5 eV of the Fermi level the density of states, per eV and atom and averaged over about 0.1 eV, is highest (0.73) at the upper end of that range. Within 1.5 eV of the Fermi level it is lowest (0.088) at +1.30 eV."]}, "run_times": {"this_property": ["Our DFT code, r²SCAN+rVV10 single point with density of states (11 atoms, 245 k-points, 1,296-point k-mesh for the density of states, spin-polarised): 96 s on 16 vCPUs (AMD EPYC)."]}}